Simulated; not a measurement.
{"formula": "CsCdBr3", "space_group": "Pm-3m", "property": "effective masses", "method": {"name": "r²SCAN+rVV10 without spin–orbit coupling or phonons, as the bare bands' conductivity masses, averaged over each edge's carriers at 300 K", "program": "The DFT code and BoltzTraP2 26.3.1", "known_error": "In our tests against HSE06 with spin–orbit coupling, r²SCAN's mean masses were 8% off for the electrons of 12 semiconductors and 13% off for the holes of nine, which were mostly too light."}, "notes": ["The distance to the next band is the least at one k-point, among the states within 0.1 eV of the edge.", "Spin–orbit coupling splits a degenerate valence top, and in our tests on nine cubic crystals made the holes' density-of-states mass 1.8 times lighter.", "The remaining notes are on the crystal's structure and ground state.", "A real form can lie above another if it is made at high pressure or temperature. DFT can also misrank two forms, as r²SCAN puts rutile above anatase, and hcp Co above bcc.", "The gap of a halide in r²SCAN+rVV10 is typically 25 to 35% too narrow, by our tests."], "caution": "The crystal's structure or ground state is in some doubt; see the notes after the results.", "values": {"electron_mass_mₑ": 0.2, "electron_density_of_states_mass_mₑ": 0.19, "effective_density_of_conduction_states_at_300_K_per_cm3": 2.1e+18, "conduction_bottom_at": "Γ", "distance_to_the_next_conduction_band_eV": 4.14, "hole_mass_mₑ": 1.2, "hole_density_of_states_mass_mₑ": 6.3, "effective_density_of_valence_states_at_300_K_per_cm3": 4e+20, "valence_top_at": "R", "distance_to_the_next_valence_band_eV": 0.0}, "structure": {"cell": {"a": 5.494}, "sites": [["Cs", "1a", 0, 0, 0], ["Cd", "1b", 0.5, 0.5, 0.5], ["Br", "3c", 0, 0.5, 0.5]], "relaxed_in": "r²SCAN+rVV10", "starting_structure": "a calculated one from the Materials Project"}, "ground_state": {"method": "r²SCAN+rVV10", "program": "dft", "energy_above_hull_meV_per_atom": 18, "magnetic_order": "none"}, "notes_on_the_results": {"notes": ["Two bands meet at the valence top, to within 5 meV.", "The remaining notes are on the crystal's structure and ground state.", "The crystal lies 18 meV per atom above another structure of this formula, one from the Materials Project in space group P6_3/mmc."]}, "run_times": {"this_property": ["r²SCAN+rVV10 single point with band energies, 4 runs (5 atoms, 54 k-points): from 4 s (bands at 1 k-point) to 13 s (bands at 146 k-points) on 4 vCPUs (AMD EPYC), summing to 36 s.", "r²SCAN+rVV10 single point with band energies, 3 runs (5 atoms, 54 k-points): from 7 s to 9 s (both of those: bands at 320 k-points) on 16 vCPUs (AMD EPYC), summing to 24 s.", "BoltzTraP2, band interpolation and Boltzmann transport (5 atoms, 6 bands, 523 irreducible k-points): 26 s on 4 vCPUs (AMD EPYC).", "Together these used 11 vCPU-minutes."]}}